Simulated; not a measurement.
{"formula": "Sc4C5", "space_group": "Pbam", "property": "plasma frequency and Fermi velocity", "method": {"name": "r²SCAN", "program": "The DFT code and BoltzTraP2 26.3.1", "known_error": "In our tests on 28 metals, its plasma frequencies missed the measured ones by 13% in the median and were mostly too high, most of all in the magnets Fe and FeSn, at 1.7 and 2.6 times the measured."}, "notes": ["BoltzTraP2 interpolated the bands from 165 irreducible k-points. The sums over the Fermi surface are at 300 K, without spin–orbit coupling. The plasma frequency is Drude's, unscreened. All electrons are taken to have one mean free path λ, which isn't calculated. Correlations that make electrons heavier are left out."], "values": {"plasma_frequency_eV": 3.54, "rms_fermi_velocity_1e5_m_per_s": 4.48, "resistivity_times_mean_free_path_1e-16_ohm_m2": 19.1, "lowest_plasma_frequency_eV": 2.92, "highest_plasma_frequency_eV": 4.14, "resistivity_times_mean_free_path_along_best_axis_1e-16_ohm_m2": 13.9, "resistivity_times_mean_free_path_along_worst_axis_1e-16_ohm_m2": 24.4}, "structure": {"cell": {"a": 6.122, "b": 11.16, "c": 3.383}, "sites": [["Sc", "4g", 0.1048, 0.1937, 0], ["Sc", "4h", 0.2402, 0.9569, 0.5], ["C", "2a", 0, 0, 0], ["C", "4h", 0.096, 0.6502, 0.5], ["C", "4h", 0.1417, 0.7664, 0.5]], "relaxed_in": "r²SCAN", "starting_structure": "a calculated one from the Open Quantum Materials Database"}, "ground_state": {"method": "r²SCAN", "program": "dft", "energy_above_hull_meV_per_atom": 19, "magnetic_order": "none"}, "notes_on_the_results": {"notes": ["The plasma frequency is 4.14 eV along c, 3.44 along b and 2.92 along a, with a root mean square of 3.54. On their own k-mesh, these sums have 0.31 states per eV and atom at the Fermi level.", "The resistivity times λ is 13.9 × 10⁻¹⁶ Ω m² along c, 22.7 along a and 24.4 along b, with a harmonic mean of 19.1."]}, "run_times": {"this_property": ["r²SCAN single point with band energies, 3 runs (18 atoms, 210 k-points): from 10 s (bands at 66 k-points) to 19 s (bands at 320 k-points) on 16 vCPUs (AMD EPYC), summing to 44 s.", "BoltzTraP2, band interpolation and Boltzmann transport, 2 runs (18 atoms): 4 s (6 bands, 66 irreducible k-points) and 5 s (7 bands, 165 irreducible k-points) on 4 vCPUs (AMD EPYC).", "Together these used 12 vCPU-minutes."]}}